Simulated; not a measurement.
{"formula": "CuSnO(AsO4)", "space_group": "C2/c", "property": "orbital make-up of the electronic states", "method": {"name": "r²SCAN, with Löwdin's projections of the states", "program": "our DFT code", "known_error": "In our tests on 61 crystals, our DFT code and VASP agreed within 0.05 eV on a centre and 1 point on a share nine times in ten, but another choice of orbitals often changes a share by 10 to 60% of itself, and typically moves a centre by 0.1 eV, or by 0.3 for an early metal's d and 0.7 for a metal's p."}, "notes": ["Our DFT code projects the states on free atoms' orbitals, made orthogonal by Löwdin's method, and our own script averages over energy, so counts and shares are approximate.", "A shell's centre is the mean energy of the middle 80% of its filled states, over all its element's atoms, and its marks are the means around their 10% and 90% points. Its count includes its share of the bonds, so a formally empty shell has one too.", "What a shell has below the lowest energy that is counted, as in the 2s bands of N, O and F, is left out, so its count can be short.", "Energies are from the Fermi level, and states are counted down to −12 eV, or −17 for Sn 5s and As 4s. A shell may have gaps between its marks, so its centre is a mean and needn't be a level. Weight in a distant band can pull a mark far out, and the centre too.", "Densities of states are of both spins, and are converged to about 5%, except beside narrow peaks and in dips. Those at the Fermi level are averaged over about 0.1 eV, so beside a steep edge they take in its tail.", "The rest of the states lies in shells that aren't named, such as most elements' outer s, or in no orbital, as between the atoms. Most metals' empty p shells aren't projected on, so their neighbours' counts and shares take in part of that weight.", "These states are calculated without spin–orbit coupling, which would split Sn 5p.", "The remaining notes are on the crystal's structure and ground state.", "r²SCAN binds monovalent Cu in oxides too weakly against divalent Cu and the metal, by about 0.1 eV for each Cu atom in our test against measurement. So it makes Cu₂O unstable against CuO and Cu, though the real one is stable.", "r²SCAN puts Cu's and Ag's filled d levels too high, so such a compound's gap is typically 0.8 to 1.5 eV too narrow, and can close."], "values": {"filled_shells": {"Cu 3d": {"electrons_per_atom": 9.7, "centre_eV": -0.57, "lower_mark_eV": -2.1, "upper_mark_eV": -0.1}, "Sn 5s": {"electrons_per_atom": 0.6, "centre_eV": -9.56, "lower_mark_eV": -12.3, "upper_mark_eV": -5.0}, "Sn 5p": {"electrons_per_atom": 0.9, "centre_eV": -7.13, "lower_mark_eV": -9.3, "upper_mark_eV": -4.4}, "As 4s": {"electrons_per_atom": 0.6, "centre_eV": -11.69, "lower_mark_eV": -12.4, "upper_mark_eV": -6.4}, "As 4p": {"electrons_per_atom": 1.2, "centre_eV": -7.81, "lower_mark_eV": -9.3, "upper_mark_eV": -5.4}, "O 2p": {"electrons_per_atom": 4.9, "centre_eV": -5.43, "lower_mark_eV": -8.6, "upper_mark_eV": -3.7}}, "states_at_the_fermi_level_per_eV_per_atom": null, "mean_states_per_eV_per_atom_in_ranges_from_the_fermi_level": {"−1.5 to 0 eV": 0.83, "−0.3 to 0 eV": 1.46, "0 to 0.3 eV": 0.023, "0 to 1.5 eV": 0.043}, "shares_at_the_fermi_level_percent": {"Cu 3d": 82, "O 2p": 13, "the rest": 4}, "states_at_the_fermi_level_per_eV_per_atom_of_its_element": null}, "structure": {"cell": {"a": 7.63, "b": 8.387, "c": 7.572, "beta": 119.25}, "sites": [["Cu", "4e", 0, 0.3036, 0.25], ["Sn", "4a", 0, 0, 0], ["As", "4e", 0, 0.6468, 0.25], ["O", "4e", 0, 0.0764, 0.25], ["O", "8f", 0.0074, 0.2438, 0.5658], ["O", "8f", 0.1866, 0.4927, 0.85]], "relaxed_in": "r²SCAN", "starting_structure": "a calculated one from the Alexandria database"}, "ground_state": {"method": "r²SCAN", "program": "our DFT code", "energy_above_hull_meV_per_atom": 92, "magnetic_order": "none"}, "notes_on_the_results": {"notes": ["No value is given for the states at the Fermi level, since the states vary too steeply with energy there for an average to describe them.", "Within 1.5 eV of the Fermi level the density of states, per eV and atom and averaged over about 0.1 eV, is highest (3.33) at −0.75 eV. It stays above half of that from −0.83 to −0.63 eV. Unaveraged, it is under 0.002, as in a gap or a very light band, from about −3.18 to −0.88 eV."]}, "run_times": {"this_property": ["Our DFT code, r²SCAN single point with density of states (16 atoms, 294 k-points, 1,690-point k-mesh for the density of states): 53 s on 16 vCPUs (AMD EPYC)."]}}